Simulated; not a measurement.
{"formula": "ZnNpBr6", "space_group": "P-31m", "property": "relaxed structure and formation energy", "method": {"name": "r²SCAN+rVV10", "program": "dft", "known_error": "On compounds of Pa to Cm in our tests, with or without rVV10, it missed over 50 measured formation enthalpies by 0.07 to 0.08 eV per atom and 147 volumes by 2.2% on average."}, "notes": ["The values with spin–orbit coupling rest on a further run, with no atom moved and the spins started along c. All the others leave it out. With Pa to Cm we haven't tested the coupling's effect on the formation energy against measurement, and it can differ much between functionals and between programs.", "The hull is built from a list of measured and predicted phases of these elements, in the same method. Most of those were relaxed by a learned potential and then loosely by DFT, which in a few left the potential's cell as it was.", "In our tests the cohesive energies of Th to Cm missed by up to 1 eV per atom.", "The formation energy is relative to hcp Zn, α-Np and solid Br₂.", "Our list of phases has no other structure of this formula, so none was compared.", "A partly filled 5f shell has several states in r²SCAN, and a calculation can end in one that is up to 0.1 eV per atom above the lowest, with another gap and another ranking of the magnetic orders.", "The moments on neptunium are the spins alone, without the orbital moment, which opposes the spin and is usually as large or larger. The real moments on neptunium, and their order, may be quite different, or they may vanish.", "Neptunium has no stable isotope, so this crystal is radioactive.", "Its gap is called direct or indirect in the zone of the magnetic cell, which is twice as large as the crystal's primitive cell and folds its bands. r²SCAN puts the filled 5f levels of neptunium too high and the empty ones too low, so the real gap may be much wider than r²SCAN's, as it was by 1.5 to 2 eV in our tests of three dioxides.", "r²SCAN+rVV10 can choose the wrong magnetic order, or give one to a crystal that really has none."], "values": {"formation_energy_eV_per_atom": -1.34, "energy_above_hull_meV_per_atom": 39, "cohesive_energy_eV_per_atom": 3.28, "band_gap_eV": 1.49, "gap_is_direct": false, "least_direct_gap_eV": 1.53, "density_g_per_cm3": 5.12, "volume_Å3_per_atom": 31.72, "magnetic_order": "antiferromagnetic", "kind_of_order_is_decided_in_this_method": true, "net_moment_μB_per_formula_unit": 0.0, "formation_energy_with_spin_orbit_eV_per_atom": -1.335, "band_gap_with_spin_orbit_eV": 1.49, "dimensions_of_bonding": 1, "is_polar": false, "nearest_neighbours_Å": {"Zn–Br": 2.63, "Np–Br": 2.76}, "neighbours": {"Zn": "6 Br at 2.63 Å [ZnBr₆ octahedron]", "Np": "6 Br at 2.76 Å [NpBr₆ octahedron, angles 84 to 96°]", "Br": "1 Zn at 2.63 Å and 1 Np at 2.76 Å"}, "shortest_distances_of_other_pairs_Å": {"Zn–Np": 3.31}, "lowest_mixture_of_other_formulas": [{"formula": "NpBr4", "space_group": "I4_1/a", "share_of_atoms": 0.625, "formation_energy_eV_per_atom": -1.599, "structure_is_by_analogy": true}, {"formula": "ZnBr2", "space_group": "I4_1/acd", "share_of_atoms": 0.375, "formation_energy_eV_per_atom": -1.011, "structure_is_from": "the Materials Project"}], "energy_above_that_mixture_meV_per_atom": 39}, "structure": {"cell": {"a": 6.651, "c": 6.624}, "sites": [["Zn", "1a", 0, 0, 0], ["Np", "1b", 0, 0, 0.5], ["Br", "6k", 0.3201, 0, 0.2342]], "relaxed_in": "r²SCAN+rVV10", "before_relaxation": {"source": "a calculated one from the Alexandria database", "space_group": "C2/m", "cell": {"a": 7.372, "b": 12.682, "c": 6.719, "beta": 91.06}, "sites": [["Zn", "2a", 0, 0, 0], ["Np", "2c", 0, 0, 0.5], ["Br", "4i", 0.2909, 0, 0.7689], ["Br", "8j", 0.1451, 0.1463, 0.2394]]}}, "notes_on_the_results": {"notes": ["DFT reaches this structure both by itself and after a learned potential has taken the relaxation's first steps. No distortion of lower symmetry was looked for, except any that an order of spins or orbitals brings, so the crystal may be unstable against one.", "The crystal's relaxation began in space group C2/m with 8 atoms in the primitive cell, and ended within 0.03 Å of the higher symmetry of space group P-31m.", "Through its 6 Br, Zn shares faces with 2 Np. Through its 6 Br, Np shares faces with 2 Zn.", "The strongest bonds, judged by their lengths, form chains, and the shortest contact between those is Br–Br at 3.92 Å."]}, "run_times": {"relaxation_and_ground_state": ["The learned potential PET-OMat, first guess at the structure, which DFT may not use (8 atoms): 12 s on 4 vCPUs (AMD EPYC).", "r²SCAN+rVV10 single point, 8 runs: from 14 s (8 atoms, 32 k-points, light settings) to 81 s (8 atoms, 36 k-points, spin-polarised) on 4 vCPUs (Intel Xeon), summing to 4.3 min.", "r²SCAN+rVV10 single point, 8 runs (spin-polarised, light settings): from 14 s (8 atoms, 96 k-points) to 31 s (16 atoms, 48 k-points) on 16 vCPUs (Intel Xeon), summing to 2.8 min.", "r²SCAN+rVV10 relaxation, 8 runs (spin-polarised): from 27 s (8 atoms, 3×3×3 k-mesh, 2 steps) to 3.5 min (8 atoms, 36 k-points, 13 steps) on 16 vCPUs (Intel Xeon), summing to 14 min.", "r²SCAN+rVV10 single point with band energies, 3 runs (16 atoms, spin-polarised): from 29 s (18 k-points, bands at 13 k-points) to 77 s (96 k-points, bands at 50 k-points) on 16 vCPUs (Intel Xeon), summing to 2.7 min.", "r²SCAN+rVV10+SOC single point with band energies (16 atoms, 18 k-points, bands at 13 k-points): 3.0 min on 16 vCPUs (Intel Xeon).", "Together these used 6.2 vCPU-hours."]}}